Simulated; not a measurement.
{"material": "AuGa₂ on AlGaSb₂(110)", "family": "semiconductors under one contact", "design": {"semiconductor": "AlGaSb2", "face": "(110)", "contact": "AuGa2"}, "name": "AuGa₂ on AlGaSb₂(110)", "semiconductor": "AlGaSb2", "semiconductor_face": "(110)", "contact": "AuGa2", "contact_structure": "fluorite type", "contact_space_group": "Fm-3m", "spin": "none, so any magnetic order is left out", "terminating_element": null, "segregated_element": null, "method": "Periodic cells of alternating semiconductor and contact, each with two interfaces and its own orientation of the contact, which takes the strain. The learned potential PET-MAD chose each cell's endings and arrangement. Our DFT code then relaxed all but the semiconductor's middle in r²SCAN (PAW, 480 eV). A barrier joins r²SCAN's Fermi level to the bulk's HSE06 band edges through the electrostatic potential in that middle, with spin–orbit coupling in the valence edge. It and the interface energy are means of the cell's two interfaces. The interface energy is against the bulk semiconductor and the strained contact, whose strain energy is the learned potential's, at the chemical potentials given, which are in the middle of any range that is left free, and against the pure element for any added atoms. That with no reservoir has each cell at the potentials that favour it least, of those that the two crystals allow with the difference between the two mixed elements held as given. A relaxation has settled once its forces are under 0.12 eV/Å and the next step promises under 0.03 eV, or once they are under 0.35 eV/Å and two steps have gained under 0.03 eV.", "check_against_measurements": {"summary": "The calculated electron barriers were compared with 84 published values, for cleanly laid metals and a few silicides on 16 semiconductors, and their difference between two semiconductors under one contact was 0.42 eV off (root mean square), or 0.38 eV without two partly finished cases. Diamond, SiC, GaN and ZnO were then set aside, as their barriers had been 0.6 to 1.2 eV off in separate checks of changing the contact, and on the other eleven it was 0.30 eV off, against 0.58 eV for predicting none, with barriers that were 0.16 eV too low on average, and nearly 0.4 eV on ZnS, ZnTe and CdTe. The difference between two contacts on one III–V crystal was worse than predicting none, and so was that between two nitrides or other such compounds on Si or Ge. On Ge, counting a later comparison, six of the seven contacts that were calculated under 0.35 eV measure 0.49 to 0.60. The ordered alloys, InAs, GaSb, AlSb, AlP, BP, BAs, BeTe, CdSe, the polar faces of CdS, compound contacts on any of these but Si and Ge, hole barriers, interface energies and the effect of changing the face are unchecked.", "properties": {"electron barrier": {"bar": "missed, with an error in a change of 0.42 eV, against a bar of 0.40 and 1.50 for predicting no change, once two partly finished cases are counted", "least_change_taken_as_resolved": "0.45 eV"}}, "failed": {"a barrier's change between two contacts on one III–V crystal": "an error in a change of 0.22 eV, against a bar of 0.40 and 0.17 for predicting no change", "a barrier's change between two nitrides or other such compounds on Si or Ge": "an error in a change of 0.36 eV, against a bar of 0.40 and 0.26 for predicting no change"}}, "notes": ["every interface is clean and at 0 K; the search lets the outer 3 to 4 Å of each crystal mix, which for a reactive metal can take up most or all of the contact, as that may be only 11 Å thick", "the search is short and can miss the lowest arrangement, and the barriers have no image lowering or band bending", "the k-mesh is shifted to leave out the zone's centre, so states at a band's very edge aren't sampled; a negative barrier means that the Fermi level lies in the band, and its size is rough", "VASP supplied the band edges' small steps from the k-mesh to the true extrema, and the spin–orbit shift", "the two mixed elements' chemical potentials differ as the energies of formation of AlSb and GaSb do, or as nearly as the contact allows", "AlGaSb₂ is an ordered crystal, which stands for the alloy with equal parts", "a parent compound's calculated gap is 0.2 to 0.4 eV too narrow, so this crystal's is probably narrower than the real alloy's"], "electron_barrier_eV": 0.4, "hole_barrier_eV": 0.45, "hse06_band_gap_eV": 0.85, "interface_energy_J_per_m2": 0.51, "interface_energy_with_no_reservoir_J_per_m2": 0.51, "values_are": "means over the cells", "cells_without_a_result": 0, "barrier_standard_error_eV": 0.1, "barrier_standard_error_is": "from the 0.14 eV by which such a contact's cells usually scatter", "chemical_potentials_against_the_elements_eV": {"Al": -0.24, "Ga": -0.17, "Sb": -0.29, "Au": -0.34}, "cells": [{"contact_face": "(110)", "contact_strains_percent": [1.1, 0.9], "area_angstrom2": 53.6, "formula": "Al14Au14Ga40Sb26", "electron_barrier_eV": 0.33, "hole_barrier_eV": 0.52, "interface_energy_J_per_m2": 0.42, "k_mesh": [4, 4, 1], "largest_force_eV_per_angstrom": 0.044, "relaxation_settled": true, "thickest_mixed_layer_angstrom": 0.0, "contact_atoms": 42, "contact_atoms_over_3.6_angstrom_from_the_semiconductors": 30, "structure_from_the_learned_potential": {"lattice_angstrom": [[4.358, 6.152, 0.0], [-4.358, 6.152, 0.0], [0.008, 6.14, 43.31]], "species": ["Ga", "Ga", "Au", "Au", "Ga", "Ga", "Ga", "Ga", "Au", "Au", "Ga", "Ga", "Al", "Al", "Sb", "Sb", "Sb", "Sb", "Ga", "Ga", "Al", "Al", "Sb", "Sb", "Sb", "Sb", "Ga", "Ga", "Sb", "Al", "Sb", "Al", "Ga", "Sb", "Ga", "Sb", "Sb", "Al", "Sb", "Al", "Ga", "Sb", "Ga", "Sb", "Sb", "Al", "Sb", "Al", "Ga", "Sb", "Ga", "Sb", "Sb", "Sb", "Al", "Al", "Ga", "Ga", "Sb", "Sb", "Sb", "Sb", "Al", "Al", "Ga", "Ga", "Au", "Au", "Ga", "Ga", "Ga", "Ga", "Au", "Au", "Ga", "Ga", "Ga", "Ga", "Au", "Au", "Ga", "Ga", "Ga", "Ga", "Au", "Au", "Ga", "Ga", "Ga", "Ga", "Au", "Au", "Ga", "Ga"], "cartesian_positions_angstrom": [[-2.173, 3.071, -18.598], [2.185, 3.071, -18.598], [0.007, 4.567, -18.469], [0.007, 10.719, -18.469], [-2.174, 6.076, -18.427], [2.184, 6.076, -18.427], [0.008, 2.889, -16.491], [0.008, 9.041, -16.491], [-2.169, 7.696, -16.384], [2.189, 7.696, -16.384], [0.01, 6.176, -16.349], [0.01, 0.023, -16.349], [-2.17, 9.157, -14.297], [2.188, 9.156, -14.297], [0.01, 4.64, -14.115], [0.01, 10.792, -14.115], [2.187, 7.71, -12.033], [-2.171, 7.711, -12.034], [0.007, 6.189, -11.919], [0.007, 0.037, -11.918], [2.184, 9.225, -9.823], [-2.174, 9.225, -9.823], [0.005, 10.762, -9.786], [0.006, 4.61, -9.786], [2.183, 7.697, -7.638], [-2.175, 7.697, -7.637], [0.003, 12.312, -7.612], [0.003, 6.16, -7.612], [0.0, 10.772, -5.448], [2.179, 3.076, -5.448], [0.0, 4.62, -5.448], [-2.179, 3.076, -5.448], [4.358, 6.152, -3.269], [-2.179, 7.684, -3.269], [0.0, 6.152, -3.269], [2.179, 7.684, -3.269], [0.0, 10.772, -1.09], [2.179, 3.076, -1.09], [0.0, 4.62, -1.09], [-2.179, 3.076, -1.09], [4.358, 6.152, 1.09], [-2.179, 7.684, 1.09], [0.0, 6.152, 1.09], [2.179, 7.684, 1.09], [0.0, 10.772, 3.269], [2.179, 3.076, 3.269], [0.0, 4.62, 3.269], [-2.179, 3.076, 3.269], [4.358, 6.152, 5.448], [-2.179, 7.684, 5.448], [0.0, 6.152, 5.448], [2.179, 7.684, 5.448], [-0.003, 4.595, 7.613], [-0.001, 10.748, 7.613], [-2.183, 9.209, 7.635], [2.175, 9.208, 7.636], [-0.004, 6.174, 9.742], [-0.005, 0.021, 9.743], [2.175, 7.699, 9.851], [-2.183, 7.698, 9.85], [-0.006, 4.619, 11.935], [-0.006, 10.771, 11.936], [-2.186, 9.14, 12.118], [2.172, 9.14, 12.118], [0.0, 0.006, 14.166], [0.0, 6.158, 14.166], [2.18, 7.68, 14.202], [-2.178, 7.68, 14.202], [-0.0, 9.026, 14.311], [-0.0, 2.874, 14.311], [-2.179, 6.062, 16.246], [2.18, 6.062, 16.246], [0.002, 10.705, 16.29], [0.002, 4.553, 16.291], [-2.178, 3.06, 16.413], [2.18, 3.06, 16.413], [0.006, 12.226, 18.439], [0.006, 6.074, 18.439], [-2.172, 7.569, 18.442], [2.186, 7.569, 18.442], [0.004, 2.96, 18.444], [0.004, 9.112, 18.444], [-2.169, 9.147, 20.562], [2.189, 9.147, 20.562], [0.01, 10.664, 20.565], [0.01, 4.512, 20.565], [2.187, 6.016, 20.565], [-2.171, 6.016, 20.565], [0.013, 12.227, 22.688], [0.013, 6.075, 22.688], [-2.166, 7.57, 22.684], [2.193, 7.57, 22.684], [0.011, 2.96, 22.687], [0.011, 9.113, 22.687]]}, "structure_relaxed_in_r2scan": {"lattice_angstrom": [[4.358, 6.152, 0.0], [-4.358, 6.152, 0.0], [0.002, 6.168, 43.311]], "species": ["Ga", "Ga", "Au", "Au", "Ga", "Ga", "Ga", "Ga", "Au", "Au", "Ga", "Ga", "Al", "Al", "Sb", "Sb", "Sb", "Sb", "Ga", "Ga", "Al", "Al", "Sb", "Sb", "Sb", "Sb", "Ga", "Ga", "Sb", "Al", "Sb", "Al", "Ga", "Sb", "Ga", "Sb", "Sb", "Al", "Sb", "Al", "Ga", "Sb", "Ga", "Sb", "Sb", "Al", "Sb", "Al", "Ga", "Sb", "Ga", "Sb", "Sb", "Sb", "Al", "Al", "Ga", "Ga", "Sb", "Sb", "Sb", "Sb", "Al", "Al", "Ga", "Ga", "Au", "Au", "Ga", "Ga", "Ga", "Ga", "Au", "Au", "Ga", "Ga", "Ga", "Ga", "Au", "Au", "Ga", "Ga", "Ga", "Ga", "Au", "Au", "Ga", "Ga", "Ga", "Ga", "Au", "Au", "Ga", "Ga"], "cartesian_positions_angstrom": [[-2.173, 3.095, -18.612], [2.186, 3.095, -18.612], [0.007, 4.548, -18.471], [0.007, 10.7, -18.471], [-2.172, 6.013, -18.417], [2.186, 6.013, -18.417], [0.008, 2.867, -16.493], [0.008, 9.019, -16.493], [-2.171, 7.668, -16.362], [2.187, 7.668, -16.362], [0.008, 6.178, -16.348], [0.008, 0.026, -16.348], [-2.172, 9.172, -14.288], [2.186, 9.172, -14.288], [0.007, 4.661, -14.11], [0.007, 10.813, -14.109], [2.186, 7.718, -12.02], [-2.173, 7.718, -12.021], [0.006, 6.196, -11.919], [0.006, 0.044, -11.919], [2.184, 9.238, -9.82], [-2.174, 9.237, -9.82], [0.005, 10.785, -9.783], [0.005, 4.632, -9.783], [2.182, 7.695, -7.634], [-2.176, 7.695, -7.634], [0.003, 12.311, -7.612], [0.003, 6.158, -7.612], [0.0, 10.772, -5.448], [2.179, 3.076, -5.448], [0.0, 4.62, -5.448], [-2.179, 3.076, -5.448], [4.358, 6.152, -3.269], [-2.179, 7.684, -3.269], [0.0, 6.152, -3.269], [2.179, 7.684, -3.269], [0.0, 10.772, -1.09], [2.179, 3.076, -1.09], [0.0, 4.62, -1.09], [-2.179, 3.076, -1.09], [4.358, 6.152, 1.09], [-2.179, 7.684, 1.09], [0.0, 6.152, 1.09], [2.179, 7.684, 1.09], [0.0, 10.772, 3.269], [2.179, 3.076, 3.269], [0.0, 4.62, 3.269], [-2.179, 3.076, 3.269], [4.358, 6.152, 5.448], [-2.179, 7.684, 5.448], [0.0, 6.152, 5.448], [2.179, 7.684, 5.448], [-0.003, 4.616, 7.607], [-0.002, 10.768, 7.607], [-2.182, 9.22, 7.637], [2.177, 9.22, 7.637], [-0.004, 6.182, 9.741], [-0.004, 0.03, 9.741], [2.175, 7.702, 9.84], [-2.183, 7.702, 9.839], [-0.005, 4.649, 11.93], [-0.005, 10.801, 11.93], [-2.184, 9.159, 12.105], [2.174, 9.16, 12.105], [-0.001, 0.019, 14.164], [-0.001, 6.171, 14.164], [2.178, 7.662, 14.182], [-2.18, 7.662, 14.182], [-0.001, 9.013, 14.318], [-0.001, 2.861, 14.318], [-2.179, 6.011, 16.24], [2.18, 6.011, 16.24], [0.001, 10.7, 16.291], [0.001, 4.548, 16.291], [-2.179, 3.093, 16.429], [2.18, 3.093, 16.429], [0.004, 12.231, 18.448], [0.004, 6.079, 18.448], [-2.175, 7.551, 18.456], [2.183, 7.551, 18.456], [0.004, 2.937, 18.433], [0.004, 9.089, 18.433], [-2.172, 9.168, 20.564], [2.186, 9.168, 20.564], [0.007, 10.64, 20.565], [0.007, 4.488, 20.565], [2.186, 5.957, 20.567], [-2.172, 5.957, 20.567], [0.008, 12.238, 22.679], [0.008, 6.086, 22.679], [-2.171, 7.558, 22.676], [2.188, 7.558, 22.676], [0.008, 2.944, 22.7], [0.008, 9.096, 22.7]]}}, {"contact_face": "(110)", "contact_strains_percent": [1.1, 0.9], "area_angstrom2": 80.4, "formula": "Al21Au21Ga60Sb39", "electron_barrier_eV": 0.47, "hole_barrier_eV": 0.37, "interface_energy_J_per_m2": 0.6, "k_mesh": [4, 4, 1], "largest_force_eV_per_angstrom": 0.041, "relaxation_settled": true, "thickest_mixed_layer_angstrom": 0.0, "contact_atoms": 63, "contact_atoms_over_3.6_angstrom_from_the_semiconductors": 45, "structure_from_the_learned_potential": {"lattice_angstrom": [[4.358, 6.152, 0.0], [-8.716, 6.152, 0.0], [-2.924, 2.038, 43.517]], "species": ["Ga", "Au", "Ga", "Au", "Ga", "Ga", "Ga", "Ga", "Au", "Au", "Ga", "Ga", "Au", "Ga", "Ga", "Au", "Ga", "Ga", "Al", "Al", "Al", "Sb", "Sb", "Sb", "Sb", "Sb", "Ga", "Sb", "Ga", "Ga", "Al", "Sb", "Al", "Sb", "Al", "Sb", "Sb", "Sb", "Ga", "Ga", "Sb", "Ga", "Sb", "Al", "Sb", "Al", "Sb", "Al", "Ga", "Sb", "Ga", "Sb", "Ga", "Sb", "Sb", "Al", "Sb", "Al", "Sb", "Al", "Ga", "Sb", "Ga", "Sb", "Ga", "Sb", "Sb", "Al", "Sb", "Al", "Sb", "Al", "Ga", "Sb", "Ga", "Sb", "Ga", "Sb", "Sb", "Sb", "Sb", "Al", "Al", "Al", "Ga", "Ga", "Sb", "Ga", "Sb", "Sb", "Sb", "Sb", "Sb", "Al", "Al", "Al", "Ga", "Ga", "Au", "Ga", "Ga", "Au", "Ga", "Ga", "Au", "Au", "Ga", "Ga", "Ga", "Au", "Ga", "Ga", "Au", "Ga", "Au", "Au", "Au", "Ga", "Ga", "Ga", "Ga", "Ga", "Ga", "Au", "Au", "Au", "Ga", "Ga", "Ga", "Ga", "Ga", "Ga", "Au", "Au", "Au", "Ga", "Ga", "Ga", "Ga", "Ga", "Ga"], "cartesian_positions_angstrom": [[1.755, 3.191, -18.652], [-1.775, 8.851, -18.7], [-1.046, 2.245, -18.646], [-0.313, 4.821, -18.649], [-3.888, 10.419, -18.608], [-5.448, 5.263, -18.57], [0.436, 7.358, -18.622], [-2.525, 6.341, -18.56], [-7.612, 6.808, -18.441], [-5.431, 9.838, -16.663], [-1.807, 4.353, -16.593], [1.233, 5.416, -16.571], [-4.03, 5.761, -16.451], [-0.391, 9.216, -16.506], [-3.198, 8.257, -16.49], [-2.442, 1.774, -16.446], [-6.178, 7.272, -16.254], [-0.292, 0.329, -16.223], [-6.532, 9.155, -14.336], [-2.158, 9.254, -14.262], [-2.25, 2.885, -14.191], [-0.038, 4.532, -14.199], [-4.311, 10.865, -14.122], [-4.305, 4.638, -13.976], [-6.526, 7.745, -12.035], [-2.154, 7.718, -12.057], [-0.02, 6.121, -12.03], [2.172, 7.635, -11.948], [0.025, 0.042, -11.901], [-4.353, 6.243, -11.883], [2.182, 3.103, -9.832], [-0.014, 4.608, -9.825], [-2.15, 9.227, -9.837], [-4.33, 10.758, -9.781], [-2.193, 3.074, -9.802], [-4.352, 4.637, -9.77], [-6.535, 7.71, -7.646], [-2.17, 7.701, -7.642], [-0.004, 6.15, -7.634], [-4.347, 12.316, -7.615], [2.179, 7.684, -7.627], [-4.356, 6.179, -7.601], [-4.358, 4.62, -5.448], [-2.179, 9.228, -5.448], [-4.358, 10.772, -5.448], [2.179, 3.076, -5.448], [0.0, 4.62, -5.448], [-2.179, 3.076, -5.448], [-4.358, 6.152, -3.269], [-2.179, 7.684, -3.269], [4.358, 6.152, -3.269], [-6.537, 7.684, -3.269], [0.0, 6.152, -3.269], [2.179, 7.684, -3.269], [-4.358, 4.62, -1.09], [-2.179, 9.228, -1.09], [-4.358, 10.772, -1.09], [2.179, 3.076, -1.09], [0.0, 4.62, -1.09], [-2.179, 3.076, -1.09], [-4.358, 6.152, 1.09], [-2.179, 7.684, 1.09], [4.358, 6.152, 1.09], [-6.537, 7.684, 1.09], [0.0, 6.152, 1.09], [2.179, 7.684, 1.09], [-4.358, 4.62, 3.269], [-2.179, 9.228, 3.269], [-4.358, 10.772, 3.269], [2.179, 3.076, 3.269], [0.0, 4.62, 3.269], [-2.179, 3.076, 3.269], [-4.358, 6.152, 5.448], [-2.179, 7.684, 5.448], [4.358, 6.152, 5.448], [-6.537, 7.684, 5.448], [0.0, 6.152, 5.448], [2.179, 7.684, 5.448], [-4.344, 4.588, 7.606], [-0.002, 4.616, 7.61], [-4.376, 10.754, 7.635], [-6.553, 9.218, 7.623], [-2.188, 9.232, 7.632], [-2.162, 3.054, 7.644], [-0.009, 6.235, 9.714], [-4.345, 6.176, 9.728], [-6.556, 7.62, 9.766], [-4.389, 12.255, 9.844], [-2.184, 7.732, 9.847], [-2.164, 1.55, 9.87], [0.035, 4.623, 11.806], [-4.323, 4.686, 11.943], [-4.41, 10.661, 12.009], [-6.627, 9.02, 12.008], [-2.167, 3.08, 12.084], [-2.188, 9.134, 12.152], [-4.659, 6.47, 14.037], [-1.834, 7.256, 14.074], [-6.814, 7.91, 14.261], [1.148, 8.235, 14.316], [-0.412, 3.037, 14.336], [0.307, 5.74, 14.284], [-7.496, 5.401, 14.375], [2.533, 4.339, 14.401], [-1.086, 9.827, 14.479], [-3.265, 6.784, 16.262], [1.807, 6.312, 16.398], [0.422, 1.182, 16.438], [-1.105, 5.235, 16.406], [-4.685, 10.951, 16.452], [-3.893, 4.241, 16.423], [-5.414, 8.375, 16.454], [-1.789, 2.666, 16.538], [-2.615, 9.321, 16.464], [-1.072, 9.88, 18.511], [-6.848, 7.839, 18.598], [0.355, 5.786, 18.538], [-0.301, 3.219, 18.61], [-1.804, 7.315, 18.471], [-3.203, 11.45, 18.557], [1.061, 8.331, 18.616], [-4.697, 6.283, 18.475], [2.522, 4.258, 18.543], [-4.709, 10.926, 20.653], [-1.793, 2.7, 20.736], [-3.251, 6.818, 20.616], [-3.93, 4.262, 20.627], [-5.393, 8.369, 20.705], [1.839, 6.302, 20.676], [-2.557, 9.375, 20.633], [0.359, 1.167, 20.698], [-1.102, 5.262, 20.678], [0.364, 5.788, 22.813], [-1.042, 9.892, 22.728], [-6.894, 7.846, 22.826], [-3.195, 11.437, 22.755], [-0.348, 3.217, 22.874], [-1.771, 7.352, 22.746], [2.498, 4.245, 22.751], [1.105, 8.337, 22.865], [-4.723, 6.311, 22.764]]}, "structure_relaxed_in_r2scan": {"lattice_angstrom": [[4.358, 6.152, 0.0], [-8.716, 6.152, 0.0], [-2.889, 2.045, 43.528]], "species": ["Ga", "Au", "Ga", "Au", "Ga", "Ga", "Ga", "Ga", "Au", "Au", "Ga", "Ga", "Au", "Ga", "Ga", "Au", "Ga", "Ga", "Al", "Al", "Al", "Sb", "Sb", "Sb", "Sb", "Sb", "Ga", "Sb", "Ga", "Ga", "Al", "Sb", "Al", "Sb", "Al", "Sb", "Sb", "Sb", "Ga", "Ga", "Sb", "Ga", "Sb", "Al", "Sb", "Al", "Sb", "Al", "Ga", "Sb", "Ga", "Sb", "Ga", "Sb", "Sb", "Al", "Sb", "Al", "Sb", "Al", "Ga", "Sb", "Ga", "Sb", "Ga", "Sb", "Sb", "Al", "Sb", "Al", "Sb", "Al", "Ga", "Sb", "Ga", "Sb", "Ga", "Sb", "Sb", "Sb", "Sb", "Al", "Al", "Al", "Ga", "Ga", "Sb", "Ga", "Sb", "Sb", "Sb", "Sb", "Sb", "Al", "Al", "Al", "Ga", "Ga", "Au", "Ga", "Ga", "Au", "Ga", "Ga", "Au", "Au", "Ga", "Ga", "Ga", "Au", "Ga", "Ga", "Au", "Ga", "Au", "Au", "Au", "Ga", "Ga", "Ga", "Ga", "Ga", "Ga", "Au", "Au", "Au", "Ga", "Ga", "Ga", "Ga", "Ga", "Ga", "Au", "Au", "Au", "Ga", "Ga", "Ga", "Ga", "Ga", "Ga"], "cartesian_positions_angstrom": [[1.735, 3.201, -18.66], [-1.802, 8.866, -18.736], [-1.036, 2.247, -18.644], [-0.325, 4.816, -18.691], [-3.904, 10.402, -18.627], [-5.471, 5.271, -18.532], [0.377, 7.354, -18.596], [-2.525, 6.337, -18.527], [-7.636, 6.798, -18.447], [-5.452, 9.819, -16.658], [-1.844, 4.36, -16.603], [1.251, 5.416, -16.613], [-4.036, 5.774, -16.415], [-0.435, 9.159, -16.487], [-3.232, 8.28, -16.512], [-2.472, 1.782, -16.434], [-6.206, 7.256, -16.237], [-0.318, 0.313, -16.219], [-6.51, 9.159, -14.299], [-2.111, 9.221, -14.284], [-2.199, 2.917, -14.188], [-0.006, 4.579, -14.235], [-4.284, 10.838, -14.118], [-4.27, 4.626, -13.944], [-6.51, 7.722, -12.013], [-2.14, 7.717, -12.046], [-0.002, 6.129, -12.03], [2.193, 7.636, -11.956], [0.036, 0.033, -11.896], [-4.332, 6.24, -11.868], [2.187, 3.099, -9.824], [-0.003, 4.621, -9.828], [-2.137, 9.228, -9.833], [-4.325, 10.759, -9.778], [-2.177, 3.072, -9.804], [-4.335, 4.64, -9.76], [-6.53, 7.7, -7.639], [-2.164, 7.693, -7.638], [0.003, 6.144, -7.636], [-4.344, 12.308, -7.617], [2.187, 7.679, -7.627], [-4.349, 6.169, -7.601], [-4.358, 4.62, -5.448], [-2.179, 9.228, -5.448], [-4.358, 10.772, -5.448], [2.179, 3.076, -5.448], [0.0, 4.62, -5.448], [-2.179, 3.076, -5.448], [-4.358, 6.152, -3.269], [-2.179, 7.684, -3.269], [4.358, 6.152, -3.269], [-6.537, 7.684, -3.269], [0.0, 6.152, -3.269], [2.179, 7.684, -3.269], [-4.358, 4.62, -1.09], [-2.179, 9.228, -1.09], [-4.358, 10.772, -1.09], [2.179, 3.076, -1.09], [0.0, 4.62, -1.09], [-2.179, 3.076, -1.09], [-4.358, 6.152, 1.09], [-2.179, 7.684, 1.09], [4.358, 6.152, 1.09], [-6.537, 7.684, 1.09], [0.0, 6.152, 1.09], [2.179, 7.684, 1.09], [-4.358, 4.62, 3.269], [-2.179, 9.228, 3.269], [-4.358, 10.772, 3.269], [2.179, 3.076, 3.269], [0.0, 4.62, 3.269], [-2.179, 3.076, 3.269], [-4.358, 6.152, 5.448], [-2.179, 7.684, 5.448], [4.358, 6.152, 5.448], [-6.537, 7.684, 5.448], [0.0, 6.152, 5.448], [2.179, 7.684, 5.448], [-4.341, 4.596, 7.598], [0.002, 4.623, 7.6], [-4.374, 10.768, 7.634], [-6.547, 9.22, 7.625], [-2.187, 9.241, 7.628], [-2.159, 3.058, 7.649], [-0.008, 6.234, 9.699], [-4.342, 6.176, 9.715], [-6.547, 7.619, 9.76], [-4.381, 12.263, 9.841], [-2.178, 7.725, 9.828], [-2.163, 1.546, 9.864], [0.056, 4.604, 11.767], [-4.302, 4.674, 11.929], [-4.396, 10.721, 12.047], [-6.579, 9.044, 11.995], [-2.141, 3.049, 12.103], [-2.177, 9.152, 12.122], [-4.686, 6.456, 14.022], [-1.853, 7.236, 14.037], [-6.831, 7.914, 14.237], [1.098, 8.267, 14.341], [-0.419, 2.985, 14.3], [0.31, 5.758, 14.237], [-7.482, 5.396, 14.419], [2.505, 4.346, 14.415], [-1.12, 9.806, 14.477], [-3.284, 6.779, 16.251], [1.828, 6.324, 16.34], [0.417, 1.184, 16.413], [-1.123, 5.257, 16.36], [-4.698, 10.952, 16.499], [-3.889, 4.218, 16.421], [-5.404, 8.377, 16.453], [-1.776, 2.686, 16.546], [-2.637, 9.33, 16.481], [-1.067, 9.863, 18.542], [-6.839, 7.824, 18.628], [0.367, 5.803, 18.514], [-0.269, 3.212, 18.604], [-1.804, 7.28, 18.451], [-3.158, 11.444, 18.552], [1.058, 8.345, 18.622], [-4.707, 6.288, 18.459], [2.497, 4.255, 18.547], [-4.696, 10.924, 20.648], [-1.769, 2.704, 20.737], [-3.264, 6.804, 20.614], [-3.896, 4.255, 20.631], [-5.362, 8.374, 20.714], [1.88, 6.309, 20.669], [-2.582, 9.357, 20.63], [0.341, 1.167, 20.733], [-1.115, 5.266, 20.655], [0.377, 5.796, 22.774], [-1.049, 9.88, 22.728], [-6.882, 7.862, 22.849], [-3.162, 11.432, 22.756], [-0.338, 3.206, 22.897], [-1.738, 7.333, 22.724], [2.478, 4.258, 22.754], [1.108, 8.368, 22.876], [-4.735, 6.315, 22.773]]}}], "run_times": ["structure search with the learned potential PET-MAD, 2 runs (94 to 141 atoms): 492 to 714 s each on 16 vCPUs (AMD EPYC).", "r²SCAN relaxation in our DFT code, 2 runs (94 to 141 atoms): 108 to 159 s each on 16 vCPUs (AMD EPYC, Intel Xeon).", "r²SCAN single point in our DFT code (94 atoms): 1,081 s on 16 vCPUs (AMD EPYC).", "r²SCAN single point in our DFT code (141 atoms): 136 s on 60 vCPUs (Intel Xeon)."]}